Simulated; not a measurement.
{"formula": "MgV3I8", "space_group": "C2/m", "property": "a calculation that gave no result", "of": {"calculation": "magnetocrystalline anisotropy", "settings": {"functional": "r2SCAN", "self-consistent": false}}, "method": {"name": "magnetocrystalline anisotropy, for the crystal as relaxed in r²SCAN+U+rVV10 (U = 1 eV on V)", "program": "dft"}, "notes": ["The remaining notes are on the crystal's structure and ground state.", "In our tests on five chlorides and bromides, the gap in r²SCAN with a U was up to 1.5 eV too narrow.", "r²SCAN+U+rVV10 can choose the wrong magnetic order, or give one to a crystal that really has none."], "caution": "The crystal's structure or ground state is in some doubt; see the notes after the results.", "structure": {"cell": {"a": 14.176, "b": 8.215, "c": 8.294, "beta": 124.73}, "sites": [["Mg", "2a", 0, 0, 0], ["V", "2b", 0, 0.5, 0], ["V", "4e", 0.25, 0.25, 0], ["I", "4i", 0.2489, 0, 0.2398], ["I", "4i", 0.2538, 0, 0.7624], ["I", "8j", 0.004, 0.2531, 0.7595]], "relaxed_in": "r²SCAN+U+rVV10 (U = 1 eV on V)", "starting_structure": "a guess, made by putting other elements into another crystal's structure, and relaxing or resizing it with learned potentials"}, "ground_state": {"method": "r²SCAN+U+rVV10", "program": "dft", "energy_above_hull_meV_per_atom": 0, "magnetic_order": "antiferromagnetic", "kind_of_order_is_decided_in_this_method": false}, "notes_on_the_results": {"notes": ["The anisotropy is not settled, since the spins' response to spin–orbit coupling comes out unstable. An unstable response may be the method's fault, or the calculated collinear order may be no minimum.", "The remaining notes are on the crystal's structure and ground state.", "The crystal's structure is within 0.1 Å of space group R-3m.", "In its magnetic order, a distortion shifts atoms by up to 0.02 Å, which is averaged out in the structure that is given."]}, "run_times": {"this_calculation": ["r²SCAN single point with force-theorem magnetic anisotropy, stopped by an error, 3 runs (24 atoms, 15 k-points, spin-polarised): 2.3 to 2.8 min each on 16 vCPUs (AMD EPYC), summing to 7.8 min."]}}